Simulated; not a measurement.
{"formula": "Zr13Ti2", "space_group": "P-1", "property": "Bader charges", "method": {"name": "r²SCAN, with Bader's analysis of the density", "program": "our DFT code", "known_error": "In our tests on over 100 crystals, our DFT code's and VASP's mean charges of an element differed by 0.01 e in the median, and by about 0.3 e at most, in perchlorates, where our DFT code's match a calculation with all the electrons."}, "notes": ["Sites are numbered by element in the order of the structure's list, and are given only where an element's atoms differ by 0.05 e or more.", "A Bader charge is not an oxidation state: in a salt it's usually smaller, and in an alloy it also counts how the atoms share the space.", "Our own script averages the atoms' charges, and gives any maximum of the density on a bond between two like atoms of a non-metal or metalloid to those atoms.", "Electrons between the atoms, as in an electride, count as an atom's unless the density has a maximum there."], "values": {"mean_charges_e": {"Zr": 0.04, "Ti": -0.26}, "charges_of_unlike_sites_e": {"Zr1": 0.69, "Zr2": -0.31, "Zr3": 0.68, "Zr4": -0.34, "Zr5": -0.42, "Zr6": 0.69, "Zr7": -0.39}, "mean_basin_volumes_Å3": {"Zr": 22.7, "Ti": 20.2}}, "structure": {"cell": {"a": 5.886, "b": 7.981, "c": 8.004, "alpha": 65.32, "beta": 81.16, "gamma": 81.31}, "sites": [["Zr", "1a", 0, 0, 0], ["Zr", "2i", 0.0983, 0.4358, 0.7567], ["Zr", "2i", 0.1968, 0.1977, 0.2044], ["Zr", "2i", 0.29, 0.9682, 0.6284], ["Zr", "2i", 0.2975, 0.6323, 0.9667], ["Zr", "2i", 0.3973, 0.3995, 0.4025], ["Zr", "2i", 0.4927, 0.8334, 0.1711], ["Ti", "2i", 0.1, 0.767, 0.4329]], "relaxed_in": "r²SCAN", "starting_structure": "a calculated one from the Alexandria database"}, "ground_state": {"method": "r²SCAN", "program": "our DFT code", "energy_above_hull_meV_per_atom": 19, "magnetic_order": "none"}, "run_times": {"this_property": ["Our DFT code, r²SCAN single point with Bader charges (15 atoms, 294 k-points): 42 s on 16 vCPUs (AMD EPYC)."]}}